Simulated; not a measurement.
{"formula": "AgScV2O7", "space_group": "C2", "property": "piezoelectric response", "method": {"name": "r²SCAN, from the Berry phases and stresses of strained cells, the Born charges and the vibrations at Γ, at 0 K", "program": "dft", "known_error": "In our tests of r²SCAN on three crystals like wurtzite, d₃₃ was 2 to 20% from the measured one, and a soft crystal's coefficients, or those whose electrons' and atoms' parts largely cancel, can be much further off."}, "notes": ["The coefficients are the independent ones of one domain, in Voigt's notation, with x along a and y in the plane of a and b. e is for a held strain, and d for a free crystal. Both change sign in the inverted crystal.", "The remaining notes are on the crystal's structure and ground state.", "r²SCAN puts Cu's and Ag's filled d levels too high, so such a compound's gap is typically 0.8 to 1.5 eV too narrow, and can close."], "structure": {"cell": {"a": 7.296, "b": 8.554, "c": 4.951, "beta": 103.48}, "sites": [["Ag", "2a", 0, 0, 0], ["Sc", "2a", 0, 0.6077, 0], ["V", "4c", 0.2082, 0.2661, 0.4141], ["O", "2b", 0, 0.1931, 0.5], ["O", "4c", 0.1252, 0.7846, 0.2859], ["O", "4c", 0.1613, 0.4393, 0.2528], ["O", "4c", 0.2239, 0.635, 0.8028]], "relaxed_in": "r²SCAN", "starting_structure": "a calculated one from the Open Quantum Materials Database"}, "values": {"largest_longitudinal_e_C_per_m2": 0.34, "largest_longitudinal_d_pC_per_N": 6.9, "largest_shear_d_pC_per_N": 18.6, "size_of_hydrostatic_d_pC_per_N": 1.2, "largest_longitudinal_g_mV_m_per_N": 65.0, "largest_thickness_coupling_k2_percent": 0.6, "largest_shear_thickness_coupling_k2_percent": 4.6, "largest_clamped_film_e31f_C_per_m2": 0.6, "largest_harvesting_figure_GPa": 2.5, "e_C_per_m2": {"e14": -0.32, "e16": 0.27, "e21": 0.18, "e22": -0.24, "e23": 0.11, "e25": 0.03, "e34": 0.13, "e36": -0.11}, "d_pC_per_N": {"d14": -9.6, "d16": 14.5, "d21": 2.9, "d22": -6.4, "d23": 2.3, "d25": 2.2, "d34": 4.0, "d36": -5.9}, "elastic_constants_GPa": {"C11": 157, "C12": 70.8, "C13": 85.0, "C22": 105, "C23": 82.7, "C33": 158, "C44": 52.3, "C55": 52.8, "C66": 27.4, "C15": -8.4, "C25": 14.9, "C35": 14.0, "C46": 13.0}}, "ground_state": {"method": "r²SCAN", "program": "dft", "energy_above_hull_meV_per_atom": 0, "magnetic_order": "none"}, "notes_on_the_results": {"notes": ["The longitudinal e is largest in size along (x, y, z) = (−0.72, 0.52, 0.47), at +0.34 C/m². Of that, +0.39 comes from the electrons with the atoms held, and −0.05 from the atoms' shifts.", "A plate's most nearly longitudinal thickness vibration has a coupling k² of up to 0.6%, with the plate's normal along b. Along it, the static permittivity with the cell held is 10.9, and the stiffness against stretching is 105 GPa. A shear thickness vibration's k² is up to 4.6%, with the normal along (x, y, z) = (−0.88, 0.00, 0.48). Its motion is along (x, y, z) = (0.00, 1.00, 0.00), with an e of 0.42 C/m² in size and a stiffness at zero field of 22.2 GPa. The static permittivity along that normal is 18.3.", "In a film that its substrate holds in the plane, the transverse coefficient e₃₁,f, which is the charge on its faces for a stretch in the plane, is up to 0.60 C/m² in size, with the film's normal along (x, y, z) = (−0.77, 0.51, 0.37). With that normal, e₃₁,f is −0.60 C/m² for a stretch along (x, y, z) = (0.33, 0.83, −0.45), against −0.15 for one across that. Of the −0.60, −0.57 comes from the electrons with the atoms held, and −0.03 from the atoms' shifts. The harvesting figure e₃₁,f²/ε is up to 2.5 GPa, with the normal along (x, y, z) = (−0.78, 0.55, 0.30), where e₃₁,f is 0.59 C/m² in size and the film's relative permittivity is 15.8.", "In size, the largest longitudinal d is 6.9 pC/N, along (x, y, z) = (−0.78, 0.50, 0.37). The largest voltage coefficient g of a plate with electrodes on its faces, which is d over the free crystal's permittivity, both along its normal, is 65.0 mV m/N, along b. The largest shear coefficient of any cut is 18.6 pC/N in size, with the field along (x, y, z) = (−0.88, 0.00, 0.47), and the shear in a plane that contains the field. The hydrostatic coefficient, which is the polarisation that an equal pressure on all sides gives, is 1.2 pC/N in size. For a field along the polar axis, in whichever sense gives the larger result, the least of the three principal strain coefficients is −3.8 pC/N."]}, "run_times": {"this_property": ["r²SCAN DFPT Γ-point phonons, permittivity and Born charges with their ground state (11 atoms, 120 k-points, further k-points of its own for the field's response): 35 s on 16 vCPUs (AMD EPYC).", "r²SCAN single point with Berry-phase polarisation, 9 runs (11 atoms, 5×5×5 k-mesh): 17 to 36 s each on 4 vCPUs (AMD EPYC), summing to 4.0 min.", "Together these used 25 vCPU-minutes."]}}